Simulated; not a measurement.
{"formula": "ZnCr2S4", "space_group": "Fd-3m", "property": "the optical frequencies, with the atoms that move in each", "method": {"name": "lattice dynamics at Γ, starting from the crystal as relaxed in LDA", "program": "our DFT code", "run_in": "LDA", "as_run": ["Our DFT code calculated the vibrations at Γ by perturbation theory in LDA, for the relaxed crystal, in its magnetic order and averaged over that order's domains."], "in_general": "The harmonic frequencies at the zone centre of the primitive cell are calculated in the ground state's own method and magnetic order, for a metal or an insulator. They leave out the longitudinal shift, anharmonicity and the rest of the zone, so they can't show that a crystal is stable. Against 15 or more crystals' measurements, r²SCAN's and HSE06's highest frequency was typically 2 or 3% off, more if soft. Our DFT code gives the force constants, or VASP the forces on displaced atoms, from which our own scripts take them. The scripts impose the crystal's symmetry and the acoustic sum rule, and find the modes."}, "notes": ["Our DFT code calculated the vibrations at Γ by perturbation theory in LDA, for the relaxed crystal, in its magnetic order and averaged over that order's domains."], "values": {"lowest_optical_vibration_at_Γ_in_cm⁻¹": 108, "highest_vibration_at_Γ_without_the_longitudinal_shift_in_cm⁻¹": 405}, "structure": {"origin_choice": 2, "cell": {"a": 9.729}, "sites": [["Zn", "8a", 0.125, 0.125, 0.125], ["Cr", "16d", 0.5, 0.5, 0.5], ["S", "32e", 0.2597, 0.2597, 0.2597]], "relaxed_in": "LDA", "starting_structure": "a measured one from the Crystallography Open Database"}, "notes_on_the_results": {"notes": ["Optical vibrations at Γ in cm⁻¹, each with the element that has the largest share of its kinetic energy: 108 (×3, 37% Zn), 136 (×3, 55% Cr), 139 (×3, 86% Zn), 188 (×2, 74% Cr), 245 (×3, 52% Cr), 250 (84% Cr), 252 (×3, 100% S), 266 (×2, 100% S), 300 (×3, 96% S), 312 (×3, 55% S), 322 (×2, 74% S), 335 (×3, 51% Cr), 371 (×3, 90% S), 392 (×3, 68% S), 399 (84% S), 405 (100% S). In a polar crystal these are the transverse frequencies.", "Each element's frequency in cm⁻¹, if one of its atoms moved in every primitive cell, all in step, with the other atoms held, as a root mean square over sites and directions: Zn 181, Cr 251 and S 299. The root mean square of all the frequencies at Γ, with the three acoustic ones as zero, is 272 cm⁻¹."]}, "run_times": {"this_calculation": ["Our DFT code, LDA DFPT Γ-point phonons with their ground state (28 atoms, 96 k-points, spin-polarised): 71 min on 16 vCPUs (AMD EPYC)."]}}